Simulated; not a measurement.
{"formula": "PbHfO3", "space_group": "Pbam", "property": "the electronic and static permittivities, Born charges and optical vibrations at Γ", "method": {"name": "the dielectric response, starting from the crystal as relaxed in r²SCAN+rVV10", "program": "our DFT code", "run_in": "r²SCAN+rVV10", "as_run": ["Our DFT code calculated the response to a field by perturbation theory in r²SCAN, and the vibrations at Γ from displacements in r²SCAN+rVV10, for the relaxed crystal."], "by_quantity": ["birefringence: r²SCAN, of the electrons alone, at long wavelengths; in size", "electronic permittivity: r²SCAN", "refractive index: r²SCAN, of the electrons alone, at long wavelengths"], "in_general": "Perturbation theory gives the electronic permittivity and, except in most magnets, the Born charges. Where it can't take the ground state's functional, another stands in. Harmonic vibrations give the ions' part. Against measurements, r²SCAN's electronic permittivity was typically 5% off (HSE06's 2%), at worst 31% high or 66% low, and the top frequency 3%. Across 120 crystals, r²SCAN's static permittivity was typically 4% off below 20, and 21% above. Our DFT code gives the electrons' response and force constants. A repeat uses VASP. Our own scripts take slopes where runs give only forces or Berry phases, impose symmetry and sum rules, find the modes, and apply Gonze and Lee's formulas."}, "notes": ["Our DFT code calculated the response to a field by perturbation theory in r²SCAN, and the vibrations at Γ from displacements in r²SCAN+rVV10, for the relaxed crystal."], "structure": {"cell": {"a": 5.837, "b": 11.704, "c": 8.156}, "sites": [["Pb", "4g", 0.2113, 0.129, 0], ["Pb", "4h", 0.2055, 0.1235, 0.5], ["Hf", "8i", 0.2427, 0.3757, 0.2503], ["O", "4e", 0, 0, 0.2946], ["O", "4f", 0, 0.5, 0.2702], ["O", "4g", 0.2036, 0.9039, 0], ["O", "4h", 0.2283, 0.8449, 0.5], ["O", "8i", 0.0285, 0.2392, 0.2203]], "relaxed_in": "r²SCAN+rVV10", "starting_structure": "a measured one from the Crystallography Open Database"}, "values": {"electronic_permittivity": "5.58 (in r²SCAN)", "static_permittivity": 86.0, "refractive_index": "2.362 (in r²SCAN)", "birefringence": "0.04 (in r²SCAN)", "lowest_optical_vibration_at_Γ_in_cm⁻¹": 31, "highest_vibration_at_Γ_without_the_longitudinal_shift_in_cm⁻¹": 809, "highest_vibration_at_Γ_with_the_longitudinal_shift_in_cm⁻¹": 809}, "notes_on_the_results": {"notes": ["Electronic permittivity ε∞, with the ions held: 5.48 along a, 5.67 along b and 5.58 along c, with a mean of 5.58. Well below the gap and above the vibrations, the mean gives a refractive index of 2.362, and the birefringence is 0.040.", "Born charges in e, as means over directions, with their range over an element's sites: Pb +3.49 to +3.57, Hf +5.64, O −3.10 to −3.04.", "Static permittivity, with the ions free and the cell held: 52.3 along a, 120 along b and 85.9 along c, with a mean of 86.0. Of the 80.4 that the ions add to the mean, 18.7 comes from the vibration at 65 cm⁻¹ (kinetic energy 46% Pb, 31% O and 23% Hf), 14.9 from that at 47 cm⁻¹ (80% Pb and 12% O) and 7.75 from that at 54 cm⁻¹ (74% Pb and 17% Hf). The polar vibrations' mean frequency, weighted by what each adds and taken over inverse squares, is 69 cm⁻¹.", "Optical vibrations at Γ, without the longitudinal shift, run from 31 to 809 cm⁻¹, and number 117. The lowest one's kinetic energy is 81% Pb and 15% O, and the highest one's 100% O. With the field that a long polar wave brings, the polar vibrations reach 784 cm⁻¹ at most, so the highest frequency is still the 809 of one that isn't polar."]}, "run_times": {"this_calculation": ["Our DFT code, r²SCAN+rVV10 finite-difference Γ-point phonons with their ground state (40 atoms, 16 k-points): 14 min on 16 vCPUs (AMD EPYC).", "Our DFT code, r²SCAN DFPT permittivity and Born charges with their ground state (40 atoms, 16 k-points, 256-point k-mesh for the field's response in a reduced basis): 22 min on 16 vCPUs (Intel Xeon).", "Together these used 9.5 vCPU-hours."]}}